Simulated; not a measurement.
{"formula": "Ag4HgGe2S7", "space_group": "Cc", "property": "surface energy and band edges", "of": {"face": "(2 0 -1)", "terminations": ["half a plane of Ag, with S at 0.51 Å beneath it as cut", "half a plane of Ag, with S at 0.32 Å beneath it as cut"]}, "method": {"name": "r²SCAN on a slab", "program": "dft"}, "notes": ["The cut leaves half of one plane on each side, and a face that ends in a whole plane can have very different values.", "The cut breaks 6.5 Ag–S (2.48 to 2.72 Å), 2.2 Ge–S (2.22 to 2.25 Å), 1.1 Hg–S (2.54 Å) and 0.5 Ag–Ag (3.24 Å) bonds per nm², for the two new faces together.", "The Ag–Ag pairs were taken for bonds by their distances alone. Here those atoms are at most weakly bonded to each other, so those pairs are better read as contacts.", "The slab's two sides differ, so its energy and stress are their means, and any pair of numbers is in the order of the terminations.", "The slab is bare and stoichiometric. A learned potential (PET-OMat) chose its cut.", "The values leave out spin–orbit coupling.", "The remaining notes are on the crystal's structure and ground state.", "r²SCAN puts Cu's and Ag's filled d levels too high, so such a compound's gap is typically 0.6 to 1.1 eV too narrow, and can close."], "caution": "Some of these results are doubtful; see the notes after them.", "structure": {"cell": {"a": 17.621, "b": 6.818, "c": 10.585, "beta": 92.79}, "sites": [["Ag", "4a", 0, 0.1067, 0], ["Ag", "4a", 0.0644, 0.2815, 0.3645], ["Ag", "4a", 0.2144, 0.3136, 0.0716], ["Ag", "4a", 0.2775, 0.1711, 0.4555], ["Hg", "4a", 0.4293, 0.1648, 0.186], ["Ge", "4a", 0.1385, 0.179, 0.7119], ["Ge", "4a", 0.3487, 0.3291, 0.7844], ["S", "4a", 0.0495, 0.3299, 0.8215], ["S", "4a", 0.1074, 0.1254, 0.1683], ["S", "4a", 0.1638, 0.3384, 0.5404], ["S", "4a", 0.2439, 0.1703, 0.8556], ["S", "4a", 0.3147, 0.3594, 0.2522], ["S", "4a", 0.3902, 0.1855, 0.6122], ["S", "4a", 0.4342, 0.2882, 0.9418]], "relaxed_in": "r²SCAN", "starting_structure": "a calculated one from the Materials Project", "slab": {"atoms": 168, "thickness_A": 20.8, "surface_cell": {"a": 13.64, "b": 13.86, "gamma": 75.8}}}, "values": {"mean_surface_energy_J_per_m2": null, "ionisation_energy_eV": null, "electron_affinity_eV": null}, "ground_state": {"method": "r²SCAN", "program": "dft", "energy_above_hull_meV_per_atom": 3, "magnetic_order": "none"}, "notes_on_the_results": {"notes": ["As cut, the slab has an electric field inside, from a polar cut or from charge that passes between its sides, and it wasn't relaxed. Another termination of this face needn't have one. Such a field tilts a slab's levels, and makes its energy depend on its thickness. So its figures are unreliable, and none is given as a value."], "on_the_method": {"known_error": "None applies, since it gives no value."}}, "run_times": {"this_property": ["The learned potential PET-OMat, first guess at the structure, which DFT may not use (28 atoms): 10 s on 4 vCPUs (AMD EPYC).", "The learned potential PET-OMat, screening and relaxations of candidate slabs, 7 runs: from 80 s (at most 128 atoms, 1 face) to 13 min (at most 128 atoms, 16 faces) on 16 vCPUs, summing to 32 min.", "r²SCAN single point, 45 runs: from 29 s (28 atoms, 54 k-points) to 16 min (168 atoms, 24 k-points, cell with vacuum) on 16 vCPUs (AMD EPYC), summing to 3.3 h.", "r²SCAN relaxation in a fixed cell, 4 runs (cell with vacuum): from 2.7 min (84 atoms, 4 k-points, 8 steps) to 13 min (140 atoms, 9 k-points, 11 steps) on 16 vCPUs (AMD EPYC), summing to 24 min.", "r²SCAN single point with band energies, 2 runs: 19 s (28 atoms, 30 k-points, bands at 1 k-point) and 15 min (140 atoms, 20 k-points, bands at 14 k-points, cell with vacuum) on 16 vCPUs (AMD EPYC).", "HSE06 single point with band energies (28 atoms, 30 k-points, bands at 3 k-points): 1.7 min on 32 vCPUs (AMD EPYC).", "HSE06 single point (84 atoms, 4 k-points, cell with vacuum): 3.6 h on 32 vCPUs (Intel Xeon).", "Together these used 186 vCPU-hours.", "These runs were for 12 cuts of its faces together."]}}